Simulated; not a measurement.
{"step": "HCOOH* → COOH* + H*", "covered_by": "O*, 12 in the cell, or 8.9 a nm²", "face": "Ru(10-15)", "about": "Part of a network of reactions for the thermal atomic layer deposition of Ru on itself. The slab was cut from the crystal at rev-vdW-DF2's lattice (a = 2.711, c = 4.276 Å), and is 7.2 Å thick, with its lowest 50% of atoms held. It has narrow (0001) terraces, between steps of both close-packed sorts. In rev-vdW-DF2's tests of this slab with Cl, CO and an adatom, a finer k-mesh than the energies' moved an energy of adsorption by up to 0.01 eV (0.6%), a wider cell (where the site was the same) by 0.01 eV (0.6%), and more held layers by 0.13 eV (7.0%), where the percentages are of those energies' mean size.", "method": "Plane-wave PAW DFT in our DFT code. rev-vdW-DF2 made the structures and vibrations, from starts that learned potentials proposed, and r²SCAN+rVV10, optB88-vdW and RPBE are single points on those structures. optB88-vdW is close kin to rev-vdW-DF2, so their agreement shows little. RPBE has no dispersion, so it binds large fragments too weakly, to the slab and to each other. A star marks what is adsorbed. Energies are electronic, with no zero-point energy unless they say so. PET-MAD ran with D3 dispersion. The slab is Ru80, with its lowest 40 atoms held, in a cell of 1.35 nm² by 25 Å, with a dipole correction. Its k-mesh is 2×2 shifted for structures and 3×3 for energies, which are extrapolated from a Gaussian smearing of 0.2 eV. Each energy had a search for lower electronic states. rev-vdW-DF2's also tested for a magnet, and the other methods have spin only where it found one. In a bond or a structure the slab's atoms are marked (s) and the layer's (l), and z is from the slab's highest atom under the layer alone. Atoms count as bonded within 1.22 times the sum of their covalent radii plus 0.1 Å, and hollows of different stacking aren't told apart. Wavenumbers are with the slab held still, so by the reduced mass the stretch of a bond to one of its atoms is too low, by up to about half where that atom is much the lighter. The layer is held still too, so the stretch of a heavy atom's bond to one of its light atoms can be several times too low. The layer's copies are spectators, and whatever the equation names is added to them. Every structure has that same count, which stay whole on the slab but are arranged anew, and its energy is taken against the layer alone, as its own search arranged it, which needn't be the lowest way. What is added can squeeze the spectators into the rest of a small cell, which can cost more than on a wide face at this coverage. Only a metal atom that is added, bare or in a complex, may bond to spectators, and not if one of its ligands is their like. Any other bond to one counts as another species, and so as another step. Whether such a layer would form, or last at a process's temperature, isn't tested here. Each reactant and product is at its lowest found, in a cell of its own with the whole layer.", "the_layer_alone_in_rev-vdW-DF2": {"copies_by_their_bonds": {"O to 3 Ru": 8, "O to 2 Ru": 4}}, "search": "The learned potential PET-MAD began 18 scans and 40 guesses with the bonds half made, tried tops in 80 further arrangements of the spectators, and refined the lowest. A further search put DFT's top on the clean face among the spectators. DFT tried only the lowest few paths, and a lower one may exist. Moves between sites, of the spectators too, are taken to be faster than the step.", "known_errors": ["Against 15 barriers of small molecules on Ru, Rh, Ir and NiAl, derived from measurements (three are those of functionals that match molecular beams, one of them RPBE), the mean absolute error was 0.41 eV (46% of the mean size) in rev-vdW-DF2, 0.50 (55%) in r²SCAN+rVV10, 0.35 (39%) in optB88-vdW and 0.16 (18%) in RPBE. On average rev-vdW-DF2 put the 7 from the gas 0.56 eV (77%) too low, the 5 splittings on the surface 0.29 eV (31%) too low and the 3 recombinations 0.28 eV (22%) too high. In rev-vdW-DF2, 29 differences between them of over 0.2 eV (0.87 on average) were 58% off, and 86% had the right sign. So rev-vdW-DF2 missed our pass mark (0.2 eV and 25%, with differences under 50% off and 85% right in sign). RPBE met it. Trends between faces are barely tested. No measured case had a halogen, a precursor or a large ligand, or was on Mo or a silicide.", "That check is of clean faces. Among spectators only two values were checked, water's binding among O on Ru and CO's barrier to burning among O on Rh (with 0.44 of a layer, against the measured 0.5), and the mean absolute error was 0.18 eV (20% of the mean size) in rev-vdW-DF2, 0.33 (37%) in r²SCAN+rVV10, 0.18 (21%) in optB88-vdW and 0.27 (30%) in RPBE. These are too few for a pass.", "A lower arrangement may exist. A fragment that is no step's reactant has seldom had such a start.", "Of 161 random states and tops on covered faces, a search twice as long from another seed found one lower by over 0.1 eV for 29 (18%), by 1.12 eV at most, and only a higher one for 25. It found one for 1 of the 2 that had none.", "In 14 random cases with no spin in the narrower cells, VASP's r²SCAN+rVV10 gave the saddles' heights over their two ends within 0.008 eV of this program's on average (1.0% of their mean size), and 0.04 eV at worst."], "outcome": "The top is a saddle that was converged on DFT's forces, with a negative curvature along its mode. DFT relaxations from its two sides gave the structures before and after it. Those could stop at 0.05 eV/Å, so either may be a shelf and no true minimum.", "top_above_the_reactants_eV": {"covered": {"rev-vdW-DF2": 0.99, "r²SCAN+rVV10": 1.11, "optB88-vdW": 1.06, "RPBE": 1.06, "range": "0.12 eV, 11% of their mean size (0.12 eV without RPBE)"}, "clean": {"rev-vdW-DF2": 0.19, "r²SCAN+rVV10": 0.24, "optB88-vdW": 0.19, "RPBE": 0.16}}, "top_above_the_free_molecule_eV": {"covered": {"rev-vdW-DF2": 0.02, "r²SCAN+rVV10": -0.08, "optB88-vdW": 0.02, "RPBE": 0.81, "range": "0.89 eV, 383% of their mean size (0.10 eV without RPBE)", "signs": "differ, but only by RPBE's"}, "clean": {"rev-vdW-DF2": -1.11, "r²SCAN+rVV10": -1.36, "optB88-vdW": -1.1, "RPBE": -0.37}}, "top_above_the_products_eV": {"covered": {"rev-vdW-DF2": 0.67, "r²SCAN+rVV10": 0.85, "optB88-vdW": 0.63, "RPBE": 0.45, "range": "0.40 eV, 62% of their mean size (0.22 eV without RPBE)"}, "clean": {"rev-vdW-DF2": 0.73, "r²SCAN+rVV10": 0.79, "optB88-vdW": 0.72, "RPBE": 0.81}}, "reaction_energy_eV": {"covered": {"rev-vdW-DF2": 0.32, "r²SCAN+rVV10": 0.26, "optB88-vdW": 0.43, "RPBE": 0.61, "range": "0.35 eV, 86% of their mean size (0.17 eV without RPBE)", "signs": "agree"}, "clean": {"rev-vdW-DF2": -0.53, "r²SCAN+rVV10": -0.54, "optB88-vdW": -0.53, "RPBE": -0.65}}, "rise_of_the_top_from_the_clean_face_eV": {"rev-vdW-DF2": 1.14, "r²SCAN+rVV10": 1.28, "optB88-vdW": 1.13, "RPBE": 1.18, "range": "0.15 eV, 13% of their mean size (0.15 eV without RPBE)", "signs": "agree"}, "rates": {"about": "By transition-state theory, at kT/h over the highest in free energy of the top and the two sides, with no tunnelling, diffusion or count of equivalent paths. Where two fragments meet, a constant is per site, and is to be multiplied by both coverages. The adsorbate's atoms vibrate harmonically on a rigid slab, with imaginary modes and those under 50 cm⁻¹ raised to that, which understates the entropy of what is loosely bound. They leave out the layer's own vibrations and the entropy of its arrangements.", "°C": [200, 300, 400], "forward": {"rev-vdW-DF2_zero_point_change_to_the_top_eV": -0.15, "rev-vdW-DF2_prefactor_over_the_top_at_300_°C_per_s": "1.5e+12", "log10_rate_constant_per_s": {"rev-vdW-DF2": [3.1, 4.7, 5.9], "r²SCAN+rVV10": [1.9, 3.8, 5.0], "optB88-vdW": [2.4, 4.1, 5.4], "RPBE": [2.4, 4.1, 5.4], "range": [1.2, 0.9, 0.9], "range_without_RPBE": [1.2, 0.9, 0.9]}}, "backward": {"rev-vdW-DF2_zero_point_change_to_the_top_eV": -0.03, "rev-vdW-DF2_prefactor_over_the_top_at_300_°C_per_s": "8.8e+12", "log10_rate_constant_per_s": {"rev-vdW-DF2": [6.0, 7.3, 8.1], "r²SCAN+rVV10": [4.2, 5.8, 6.9], "optB88-vdW": [6.5, 7.6, 8.4], "RPBE": [8.4, 9.2, 9.8], "range": [4.2, 3.4, 2.9], "range_without_RPBE": [2.3, 1.8, 1.5]}}, "from_the_gas": {"about": "Of an ideal gas that is trapped at every collision, and then either leaves or takes this step, on 15 sites a nm². It assumes a free way to where the path begins, which may be a ready hole in the layer, so the real chance may be orders of magnitude lower.", "collisions_per_site_and_s_at_10_Pa": [12000.0, 11000.0, 10000.0], "log10_chance_per_collision_if_the_way_in_is_free": {"rev-vdW-DF2": [-4.1, -4.1, -4.1], "r²SCAN+rVV10": [-3.0, -3.3, -3.4], "optB88-vdW": [-4.1, -4.1, -4.1], "RPBE": [-12.5, -11.1, -10.0], "range": [9.5, 7.8, 6.6], "range_without_RPBE": [1.1, 0.8, 0.7]}}}, "in_rev-vdW-DF2": {"apart": {"HCOOH*": "O to 1 Ru", "H*": "H to 3 Ru", "COOH*": "O to 1 Ru; C to 1 Ru"}, "along_the_path": {"before": {"eV_against_the_top_on_the_structures_mesh": -0.74, "parting_C2–H3_Å": 1.1, "bonded": "O to 1 Ru"}, "top": {"eV_against_the_top_on_the_structures_mesh": 0.0, "parting_C2–H3_Å": 1.4, "bonded": "O to 1 Ru; C to 1 Ru; H to 1 Ru"}, "after": {"eV_against_the_top_on_the_structures_mesh": -0.45, "parting_C2–H3_Å": 2.37, "bonded": "O to 1 Ru; C to 1 Ru; H to 3 Ru"}}, "at_the_top": {"bonds_to_the_slab_Å": {"O1–Ru(s)": [2.09], "C2–Ru(s)": [2.08], "H3–Ru(s)": [1.68]}, "own_bonds_Å": {"O1–C2": 1.27, "C2–H3": 1.4, "C2–O4": 1.32, "O4–H5": 1.0}, "bader_charge_e": -0.15, "bader_charges_e": {"O1": -1.02, "C2": 1.32, "H3": 0.02, "O4": -1.09, "H5": 0.63}, "work_function_eV": {"the_layer_alone": 6.38, "with_it": 6.57}, "wavenumbers_cm-1": "263i 120 137 170 256 357 489 634 724 996 1155 1230 1420 1761 3077", "to_the_nearest_spectators_Å": ["H5–O(l) 1.69", "H3–O(l) 2.26", "O1–O(l) 2.77"], "structure_Å": "O1 0.00 0.00 1.59; C2 -0.24 1.24 1.50; H3 1.00 1.88 1.55; O4 -1.16 1.76 2.30; H5 -1.81 2.27 1.73; Ru(s) 1.05 -0.25 -0.20; Ru(s) 0.64 2.35 -0.03; O(l) -2.63 2.18 0.26; O(l) 1.59 3.91 0.75; O(l) 2.24 -1.43 0.83"}}, "notes": ["On the clean face, the saddle's mode hardly changes the reacting C–H distance, so it's mainly another motion, such as a turn, a slide or an approach to the slab."], "doubts": ["The barrier to getting through the layer from the gas has no estimate here, and may be what limits this step.", "Some of these results are doubtful; see the notes after them."], "notes_on_the_results": {"doubts": ["In rev-vdW-DF2 1 of 5 starts of HCOOH* on the clean face didn't stay as they were. The lowest of those became COOH* + H*, 0.36 eV below the given state, which may be short-lived."]}, "run_times": ["a search for a fragment's layers with the learned potential PET-MAD (112 atoms): 3,385 s on 16 vCPUs (AMD EPYC).", "anneals by molecular dynamics, and relaxations with a learned potential, and not DFT (92 atoms): 122 s on one shared H100.", "relaxations with a learned potential, and not DFT (92 atoms): 2 s on one shared H100.", "rev-vdW-DF2 relaxation of a slab in our DFT code, 5 runs (92 atoms): 61 to 174 s each on 16 vCPUs (AMD EPYC, Intel Xeon).", "rev-vdW-DF2 single point on a slab in our DFT code, with a search for lower electronic states, 4 runs (92 to 97 atoms): 26 to 1,300 s each on 16 vCPUs (AMD EPYC, Intel Xeon).", "a search for a fragment's poses with the learned potential PET-MAD (85 atoms): 499 s on 16 vCPUs (AMD EPYC).", "a search for a step's saddles with the learned potential PET-MAD, 3 runs (85 to 97 atoms): 609 to 2,631 s each on 16 vCPUs (AMD EPYC, Intel Xeon).", "a search for a fragment's poses among spectators with the learned potential PET-MAD (97 atoms): 506 s on 16 vCPUs (AMD EPYC).", "rev-vdW-DF2 search for a saddle and its ends in our DFT code, with the learned potential PET-MAD choosing the steps, 2 runs (97 atoms): 1,261 to 1,520 s each on 16 vCPUs (AMD EPYC, Intel Xeon).", "r²SCAN+rVV10 single point on a slab in our DFT code, with a search for lower electronic states, 2 runs (92 to 97 atoms): 328 to 371 s each on 16 vCPUs (AMD EPYC, Intel Xeon).", "optB88-vdW single point on a slab in our DFT code, with a search for lower electronic states, 2 runs (92 to 97 atoms): 112 to 192 s each on 16 vCPUs (Intel Xeon).", "RPBE single point on a slab in our DFT code, with a search for lower electronic states, 2 runs (92 to 97 atoms): 83 to 131 s each on 16 vCPUs (AMD EPYC, Intel Xeon).", "rev-vdW-DF2 force constants of an adsorbate by finite differences in our DFT code (97 atoms): 958 s on 16 vCPUs (Intel Xeon)."]}